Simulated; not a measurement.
{"formula": "CaGaSbO5", "space_group": "C2/c", "property": "electric field gradients and quadrupole couplings", "method": {"name": "r²SCAN", "program": "dft", "known_error": "In our tests on 74 crystals, 83 quadrupole couplings of various elements lay typically 10% from the measured ones, and within 25% four times in five, though small ones can be far off."}, "notes": ["The gradients are for atoms at rest. Vzz is the tensor's principal value of largest size. A coupling is the size of eQVzz/h, for the isotope's tabulated quadrupole moment Q (Stone, IAEA, INDC(NDS)-0833, 2021). A site's number counts its element's sites in the structure's order.", "Spin–orbit coupling is left out, which can move the gradients at and beside Sb. In our tests it moved some heavy elements' by next to nothing, and Bi's in Bi₂Se₃ by over half.", "The remaining notes are on the crystal's structure and ground state.", "The gap in r²SCAN is typically 20 to 30% too narrow, by our tests."], "structure": {"cell": {"a": 6.73, "b": 9.093, "c": 7.323, "beta": 114.33}, "sites": [["Ca", "4e", 0, 0.333, 0.25], ["Ga", "4e", 0, 0.6858, 0.25], ["Sb", "4a", 0, 0, 0], ["O", "4e", 0, 0.0781, 0.25], ["O", "8f", 0.1069, 0.2011, 0.6037], ["O", "8f", 0.1917, 0.4472, 0.9219]], "relaxed_in": "r²SCAN", "starting_structure": "a calculated one from the Alexandria database"}, "values": {"sites": {"Ca": {"Vzz_1e21_V_per_m2": 6.03, "asymmetry": 0.19, "isotope": "43Ca", "quadrupole_coupling_size_MHz": 5.95, "highest_NQR_line_MHz": 1.27}, "Ga": {"Vzz_1e21_V_per_m2": 3.1, "asymmetry": 0.68, "isotope": "69Ga", "quadrupole_coupling_size_MHz": 12.8, "highest_NQR_line_MHz": 6.87}, "Sb": {"Vzz_1e21_V_per_m2": -3.12, "asymmetry": 0.6, "Vzz_axis": "towards a neighbouring O", "isotope": "121Sb", "quadrupole_coupling_size_MHz": 40.9, "highest_NQR_line_MHz": 11.6}, "O1": {"Vzz_1e21_V_per_m2": 11.2, "asymmetry": 0.65, "isotope": "17O", "quadrupole_coupling_size_MHz": 6.96, "highest_NQR_line_MHz": 1.95}, "O2": {"Vzz_1e21_V_per_m2": 8.28, "asymmetry": 0.46, "isotope": "17O", "quadrupole_coupling_size_MHz": 5.12, "highest_NQR_line_MHz": 1.48}, "O3": {"Vzz_1e21_V_per_m2": 9.47, "asymmetry": 0.42, "isotope": "17O", "quadrupole_coupling_size_MHz": 5.86, "highest_NQR_line_MHz": 1.7}}}, "ground_state": {"method": "r²SCAN", "program": "dft", "energy_above_hull_meV_per_atom": 0, "magnetic_order": "none"}, "notes_on_the_results": {"notes": ["By Löwdin's projections, Sb's p orbital along the axis of Vzz holds 0.58 electrons, and the two across it 0.58 each on average. These counts move charge from anions to cations, so they compare only between sites with like neighbours, and to about 0.03 electron. In our tests an imbalance of under 0.2 electron followed the gradient poorly."]}, "run_times": {"this_property": ["r²SCAN single point with electric field gradients (16 atoms, 192 k-points): 8 s on 16 vCPUs (AMD EPYC).", "r²SCAN single point (16 atoms, 192 k-points): 9 s on 16 vCPUs (AMD EPYC).", "Together these used 4.5 vCPU-minutes."]}}